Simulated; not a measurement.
{"material": "amorphous Si₇₉N₁₁C₁₀ at 2.364 g/cm³", "nominal_atomic_percent": {"C": 10.0, "N": 11.0, "Si": 79.0}, "how_its_cells_were_made": "Learned potentials (NEPs) cooled 6 melts of about 100 atoms (starting temperature 3100 to 3500 K) at 6.7 to 120 K/ps, at the stated density. Of several coolings of each, the amorphous one of lowest energy was annealed by the learned potential PET-MAD. The amorphous ones were 1 from NEP89 and 5 from the NEP fitted to PBEsol. VASP, in r²SCAN+rVV10 without spin, then relaxed each glass's atoms at 0 K. Springs hindered gas molecules from forming while it was hot. The density is an input. So fast a quench leaves far more dangling bonds than a real film has, and the composition may really crystallise or unmix.", "cell": "Number 4 of 6. One cell's values scatter about the glass's.", "atoms_in_the_cell": {"C": 10, "N": 12, "Si": 81}, "structure": {"method": "A learned potential's quench, last relaxed in r²SCAN+rVV10 by our DFT code.", "cubic_cell_side_angstrom": 12.165, "positions_angstrom": {"C": [[9.08, 9.52, 2.39], [3.21, 8.16, 3.99], [4.43, 9.72, 0.42], [11.22, 8.16, 4.08], [9.45, 0.48, 1.49], [9.0, 6.39, 3.26], [11.1, 7.65, 1.05], [11.28, 5.3, 5.08], [1.42, 8.79, 11.58], [10.84, 4.66, 1.75]], "N": [[3.21, 9.41, 6.7], [1.06, 10.07, 5.02], [1.53, 7.14, 5.57], [2.54, 6.28, 10.39], [1.0, 9.23, 2.29], [9.35, 3.43, 4.22], [3.03, 7.33, 1.19], [10.94, 11.01, 3.5], [11.38, 10.58, 0.62], [0.98, 6.38, 2.9], [0.96, 5.83, 0.25], [9.66, 2.47, 8.74]], "Si": [[2.09, 7.88, 2.55], [9.02, 2.03, 10.37], [1.71, 3.17, 4.18], [10.16, 4.86, 3.57], [5.38, 1.72, 10.15], [9.77, 5.57, 6.41], [6.22, 7.68, 5.58], [5.02, 5.64, 5.77], [7.41, 11.8, 4.36], [0.04, 0.23, 7.78], [7.8, 5.55, 2.07], [3.86, 2.18, 4.65], [7.46, 4.91, 9.31], [8.41, 11.65, 8.05], [7.76, 3.29, 3.39], [7.54, 10.49, 11.36], [10.03, 1.22, 7.53], [2.23, 8.81, 5.41], [8.36, 6.88, 4.99], [3.8, 6.76, 9.27], [8.71, 8.59, 10.51], [1.16, 5.23, 9.76], [0.1, 3.8, 5.78], [4.35, 10.88, 6.36], [10.16, 11.02, 1.78], [5.63, 3.5, 8.6], [5.41, 9.62, 10.9], [6.82, 2.49, 6.84], [3.08, 6.44, 4.75], [10.33, 2.29, 5.31], [9.2, 10.27, 4.17], [10.06, 7.57, 7.77], [9.72, 9.78, 8.77], [7.99, 1.06, 2.48], [11.72, 10.81, 9.43], [3.26, 3.52, 0.94], [3.24, 0.74, 9.87], [6.54, 7.1, 0.61], [7.84, 3.8, 11.36], [0.86, 8.85, 9.72], [2.39, 5.01, 2.98], [10.0, 8.51, 5.51], [11.82, 11.82, 11.58], [5.96, 0.98, 1.4], [5.84, 7.38, 10.36], [8.78, 3.7, 7.77], [2.97, 8.89, 8.37], [5.01, 8.55, 3.62], [0.11, 9.1, 0.77], [1.23, 4.15, 11.88], [0.94, 11.73, 5.65], [0.03, 9.67, 3.71], [11.68, 3.1, 1.04], [4.3, 0.6, 2.98], [10.2, 7.12, 11.6], [2.57, 1.28, 1.57], [5.21, 10.83, 4.06], [0.61, 1.81, 2.65], [5.62, 2.87, 0.03], [7.63, 7.23, 8.84], [9.37, 5.1, 0.45], [1.95, 1.63, 8.1], [7.55, 9.32, 1.32], [5.85, 3.51, 4.95], [10.34, 1.36, 0.1], [3.84, 10.64, 9.55], [1.65, 3.99, 7.76], [2.07, 7.04, 11.89], [3.93, 4.92, 7.75], [11.55, 0.5, 4.12], [0.16, 6.74, 4.57], [11.59, 6.96, 9.59], [6.68, 0.05, 6.59], [12.01, 6.1, 1.5], [5.76, 10.8, 1.13], [2.98, 0.64, 6.22], [7.45, 0.32, 10.07], [1.99, 0.14, 11.8], [4.61, 8.11, 1.34], [2.82, 10.13, 11.7], [10.03, 7.87, 2.61]]}}, "density": {"method": "It's an input.", "g_per_cm3": 2.36}, "pressure": {"method": "The static pressure at that density, in r²SCAN+rVV10 by our DFT code.", "known_error": "It was within 1.5 GPa of VASP's in 19 films. It depends on the quench, and isn't a prediction of a deposited film's stress.", "gpa": -3.4}, "thermal_conductivity": {"method": "Calculated by the harmonic theory of Allen and Feldman, in r²SCAN+rVV10 without spin, by our plane-wave PAW DFT code. That relaxed the cell's atoms again at its volume, to 0.003 eV/Å, and found its force constants by perturbation theory, at 500 eV and the k-point (¼, ¼, ¼). They were interpolated to 4×4×4 wavevectors, with the long-ranged forces of the Born charges. A mode's diffusivity sums its couplings to the others by the heat flux, and we gave that sum's delta function a Gaussian's standard deviation of 1.2 meV, which is four spacings of the lower half of the modes. The modes have Bose–Einstein statistics, and the structure is frozen at every temperature. Anharmonicity, the long free paths of sound waves, any electrons' heat and a film's interfaces are left out.", "known_error": "It failed its check, and can read far too low. For 17 films of silicon nitride, silicon and carbon at room temperature, it gave a median 0.7 of the measured value, and 0.4 to 1.0 for eight in ten. It told them apart no better than one constant does. Hydrogenated silicon came out at a third of the measured value, and a bulk diamond-like carbon at under a tenth. Three carbon films read 0.8 to 1.5 at room temperature, and 0.4 to 0.9 at 100 K.", "cautions": ["Some of these results are doubtful; see the notes after them."], "at_300_k_w_per_m_k": 0.735, "along_x_y_and_z_at_300_k_w_per_m_k": [0.743, 0.772, 0.69], "by_temperature_w_per_m_k": {"100 K": 0.399, "150 K": 0.551, "200 K": 0.643, "250 K": 0.699, "300 K": 0.735, "400 K": 0.776, "500 K": 0.797, "600 K": 0.809}, "notes_on_the_results": {"cautions": ["In this cell, halving or doubling the Gaussian changes the value at 100 K by 14%."]}}, "dielectric_response": {"method": "Perturbation theory in r²SCAN+rVV10 by our DFT code, on a shifted 2×2×2 mesh, with the ions' part from the harmonic modes at Γ. One soft mode can dominate that part in a cell.", "known_error": "These weren't checked against measurements, and defect levels in a quenched cell's gap can inflate them. In 16 cells the electronic constant was a median 7% above that of a method in VASP, and the static one 11%.", "electronic_dielectric_constant": 15.3, "static_dielectric_constant": 18.4, "mean_born_charges_e": {"C": -3.09, "N": -3.47, "Si": 0.89}}, "run_times": ["r²SCAN+rVV10 relaxation, perturbation theory with a field and Allen–Feldman sums in our DFT code (103 atoms): 936 s on 16 vCPUs (AMD EPYC)."]}